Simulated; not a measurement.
{"material": "amorphous ZrO₂", "defect": "Nb in place of Zr", "method": "These results are calculated by density functional theory, in the hybrid HSE06 unless a key names another functional. The film is modelled by 6 periodic cells, with no surface, which were chosen from 12 for a low energy and a wide gap. First the learned potential PET-MAD-S 1.6 quenched them from the melt at about 70 K/ps, with springs to keep hot anions from pairing. r²SCAN then aged each by keeping whichever of over 100 local disturbances lowered it, and r²SCAN+rVV10 relaxed it to zero stress. Plain r²SCAN then relaxed its atoms once more. Each site is a random Zr atom of a cell. The film only relaxes about the defect, and isn't melted or annealed with it, so an impurity that was there during growth may be bonded otherwise. Our plane-wave PAW DFT code relaxed each charge at fixed volume and spin, first in r²SCAN (500 eV) from distorted starts and from the neighbouring charges' structures, and then in HSE06 (450 eV) from the best of those, at Γ. Spin–orbit coupling and zero-point motion are left out. Charged cells have Kumagai and Oba's correction, and vertical levels that of Gake et al., both in our own code, with the film's dielectric constants from perturbation theory in r²SCAN, at Γ in one to three of its cells.", "known_error": "In our tests, mostly on vacancies, H and main-group guests in oxides and nitrides, a site's thermodynamic level in HSE06 moved by 0.05 eV in VASP at the same structures (root mean square), by 0.2 in a cell four times as large, and by 0.2 with 60% more starts, which moved a mean of six sites by 0.1. Most hardly moved, and a few by 1 eV or more. Those starts moved HSE06's vertical levels by 0.4 eV, and formation energies in both HSE06 and r²SCAN by 0.2, apart from two sites in Si₃N₄. Where we compared them, HSE06's gaps of such cells lay from about 1.5 eV under measured ones (SiO₂ and AlN) to about 1 over (Nb₂O₅), so whether a level near an edge is in a real film's gap isn't settled.", "check_against_measurements": "In HSE06, eleven vertical levels in amorphous oxides were 0.9 eV from measured absorption, photoemission and detrapping energies (root mean square), which misses our bar of 0.6, though an absorption also has the attraction that these leave out. The error in a change was 1.2 eV, against 2.1 for predicting none. HSE06's thermodynamic levels in two silicate glasses failed against redox potentials in melts: under 80% of pairs were in order, and changes were worse than predicting none. A melt compensates each charge and these cells don't, and the errors follow the defect's charge, by about 1 eV for each unit.", "definitions": "A level is the Fermi level at which two relaxed charges are equal in energy, whatever barrier lies between them. A vertical level keeps the atoms of its first charge, and has no attraction between electron and hole. Each method's edges are its own highest filled and lowest empty levels of the same cell with nothing added. They can be tail states, and they and the film's own traps can lie on the miscoordinated atoms that a fast quench leaves. U is the level at which a charge gains an electron less that at which it loses one. It is given only at sites where every carrier is on or beside the defect, and the spin on the Nb changes in both steps with no bond between anions made or broken, so its mean needn't be the difference of the mean levels. A carrier counts as spread if under about half of it lies in a sphere of 15 atoms' volume. So small a cell can't hold a shallow, hydrogen-like state. A state with no unpaired electron is spin-restricted. Each method has its own state of each charge, which is the lowest that it found, except that one with a spread carrier has to be 0.7 eV lower to count, and one with a carrier trapped elsewhere 0.5 eV. Charges that weren't tried can be lower, as the film itself can trap further carriers. A bond is any contact within 0.45 Å of the covalent radii's sum that no third atom bridges at over 80°. Formation energies have the Fermi level at the method's own valence edge, and exchange atoms with bcc Nb and ω-Zr. They leave out what the glass itself gained, where undoing the defect shows a gain. If the Nb held all the change, its formal valence would be the charge plus 4. An atom's spin or share is that in its Voronoi cell.", "charges_tried": ["+1", "0", "−1"], "site": "3 of 6", "place_angstrom": [3.12, 7.51, 4.69], "bonds_of_the_Zr_that_was_there_in_r2scan": "O at 2.07, O at 2.07, O at 2.11, O at 2.18, O at 2.19, O at 2.20, O at 2.33 Å", "the_host_cells_atoms_by_number_of_bonds_in_r2scan": {"O": {"2": 2, "3": 44, "4": 26}, "Zr": {"5": 1, "6": 14, "7": 17, "8": 4}}, "structure_before_relaxing_made_from_the_r2scan_host": {"lattice_angstrom": [[10.934, -0.122, 0.162], [-0.114, 11.28, 0.072], [0.161, 0.07, 10.862]], "positions_angstrom": {"O1": [3.13, 9.31, 3.2], "O2": [2.6, 5.38, 9.8], "O3": [5.47, 4.79, 5.38], "O4": [10.8, 6.61, 10.31], "O5": [4.55, 7.03, 3.26], "O6": [2.62, 10.76, 8.12], "O7": [4.6, 0.75, 9.43], "O8": [3.43, 4.46, 2.07], "O9": [6.38, 7.21, 7.99], "O10": [10.29, 1.44, 11.53], "O11": [7.09, 6.42, 3.68], "O12": [6.81, 1.28, 4.74], "O13": [9.45, -0.11, 6.65], "O14": [0.7, 9.49, 3.93], "O15": [7.52, 9.7, 7.96], "O16": [8.4, 7.69, 9.93], "O17": [2.09, 2.19, 8.44], "O18": [2.09, 0.56, 2.9], "O19": [9.95, 2.79, 7.47], "O20": [8.09, 10.7, 4.19], "O21": [4.83, 9.09, 8.9], "O22": [7.8, 10.85, 10.19], "O23": [1.36, 7.56, 6.01], "O24": [4.35, 2.72, 0.36], "O25": [3.5, 4.63, 7.32], "O26": [9.49, 7.07, 3.08], "O27": [10.01, 9.75, 10.71], "O28": [7.24, 2.45, 10.12], "O29": [2.85, 8.97, 0.73], "O30": [9.56, 6.37, 6.43], "O31": [8.59, 5.69, 1.14], "O32": [11.3, 3.45, 9.98], "O33": [6.01, 9.33, 2.89], "O34": [0.92, 5.54, 1.14], "O35": [10.4, 11.09, 2.65], "O36": [4.42, 11.37, 4.52], "O37": [10.81, 5.21, 4.39], "O38": [1.76, 3.09, 3.58], "O39": [4.76, 0.81, 1.92], "O40": [8.69, 3.93, 5.16], "O41": [4.44, 7.04, 6.27], "O42": [0.84, 10.7, 6.16], "O43": [-0.87, 3.77, 2.12], "O44": [10.79, 1.36, 4.8], "O45": [3.03, 5.32, 4.55], "O46": [4.48, 3.01, 3.83], "O47": [6.97, 3.86, 3.37], "O48": [7.43, 1.69, 7.17], "O49": [7.08, 4.29, 7.31], "O50": [3.61, 6.7, 0.73], "O51": [1.58, 7.08, 3.39], "O52": [0.49, 8.33, 1.2], "O53": [8.52, -2.15, 1.88], "O54": [2.6, 1.38, 5.91], "O55": [9.32, 8.7, 5.12], "O56": [7.27, 0.68, 1.59], "O57": [3.28, 9.25, 5.98], "O58": [-0.09, 0.63, 8.6], "O59": [2.0, -0.06, 10.96], "O60": [5.85, 5.12, 1.22], "O61": [8.75, 4.98, 9.45], "O62": [4.89, 2.57, 6.55], "O63": [2.16, 8.43, 9.18], "O64": [5.61, 5.13, 9.49], "O65": [1.75, 2.48, 11.95], "O66": [5.15, 10.12, 0.27], "O67": [11.18, 5.35, 8.0], "O68": [6.61, 9.12, 5.47], "O69": [5.36, 10.92, 7.0], "O70": [6.27, 7.72, 11.27], "O71": [10.48, 8.63, 8.12], "O72": [1.26, 3.57, 6.27], "Zr73": [6.75, 3.14, 5.47], "Zr74": [9.7, 6.71, 8.46], "Zr75": [10.09, 10.6, 4.74], "Zr76": [8.11, 3.04, 8.47], "Zr77": [9.52, 7.8, 0.93], "Zr78": [0.22, 1.96, 2.57], "Zr79": [1.01, 1.56, 10.16], "Zr80": [1.61, 5.07, 3.0], "Zr81": [6.15, 0.06, 3.25], "Zr82": [8.96, -0.27, 1.03], "Zr83": [0.53, 1.47, 6.7], "Zr84": [10.26, 4.59, 0.39], "Zr85": [1.49, 9.95, 1.99], "Zr86": [1.77, 4.26, 8.33], "Zr87": [3.31, 3.48, 5.48], "Zr88": [4.24, 4.82, 10.97], "Zr89": [5.41, 5.53, 7.36], "Zr90": [6.99, 5.89, -0.26], "Zr91": [7.69, 8.39, 3.82], "Zr92": [8.64, 5.02, 3.35], "Zr93": [4.13, 0.97, 7.46], "Zr94": [3.44, 10.21, 9.93], "Zr95": [5.26, 5.06, 3.3], "Zr96": [5.36, 8.72, 6.94], "Zr97": [4.59, 8.38, 1.72], "Zr98": [3.38, 2.28, 2.22], "Zr99": [1.96, 7.23, 10.82], "Zr100": [10.34, 4.45, 6.24], "Zr101": [7.32, 11.15, 6.26], "Zr102": [2.62, 10.86, 4.73], "Zr103": [10.79, 7.36, 4.73], "Zr104": [9.37, 10.25, 8.75], "Zr105": [1.57, 9.12, 7.35], "Zr106": [6.62, 9.15, 9.83], "Zr107": [5.93, 1.19, 10.98], "Nb108": [3.12, 7.51, 4.69]}}, "gap_in_hse06_ev": 5.15, "gap_in_r2scan_ev": 3.99, "levels": [{"charges": "+1/0", "above_valence_edge_in_hse06_ev": 3.59, "below_conduction_edge_in_hse06_ev": 1.56, "above_valence_edge_in_r2scan_ev": 2.96}, {"charges": "0/−1", "above_valence_edge_in_hse06_ev": 4.54, "below_conduction_edge_in_hse06_ev": 0.6, "above_valence_edge_in_r2scan_ev": 3.75}], "vertical_levels": [{"from_charge": "+1", "to_charge": "0", "above_valence_edge_in_hse06_ev": 4.48, "below_conduction_edge_in_hse06_ev": 0.66}, {"from_charge": "0", "to_charge": "+1", "above_valence_edge_in_hse06_ev": 2.66, "below_conduction_edge_in_hse06_ev": 2.48}, {"from_charge": "−1", "to_charge": "0", "above_valence_edge_in_hse06_ev": 3.6, "below_conduction_edge_in_hse06_ev": 1.54}], "u_by_charge_in_hse06_ev": {"0": 0.95}, "states_in_hse06": [{"charge": "+1", "unpaired_electrons": 0, "lowest_of_the_charges_tried_at_fermi_levels": "below 3.59 eV", "formation_energy_in_r2scan_ev": 0.11, "correction_included_in_hse06_ev": 0.07, "bonds_of_the_added_Nb": "O at 1.95, O at 1.95, O at 1.99, O at 2.08, O at 2.12, O at 2.16, O at 2.19 Å", "unpaired_electrons_tried_in_either_method": [0], "starts": {"HSE06": 1, "r²SCAN": 6}, "largest_force_ev_per_angstrom": 0.034, "relaxed_positions_of_atoms_that_moved_over_0.15_angstrom": {"O9": [6.3, 7.23, 7.82], "O41": [4.34, 7.05, 6.14]}}, {"charge": "0", "unpaired_electrons": 1, "carriers": "on or beside the defect", "lowest_of_the_charges_tried_at_fermi_levels": "above 3.59 eV and below 4.54 eV", "formation_energy_in_r2scan_ev": 3.07, "bonds_of_the_added_Nb": "O at 2.01, O at 2.02, O at 2.02, O at 2.15, O at 2.16, O at 2.21, O at 2.39 Å", "atoms_with_most_spin": [{"atom": "Nb108", "spin": 0.77}], "unpaired_electrons_tried_in_either_method": [1], "starts": {"HSE06": 1, "r²SCAN": 7}, "largest_force_ev_per_angstrom": 0.012}, {"charge": "−1", "unpaired_electrons": 2, "carriers": "on or beside the defect", "lowest_of_the_charges_tried_at_fermi_levels": "above 4.54 eV", "formation_energy_in_r2scan_ev": 6.82, "correction_included_in_hse06_ev": 0.08, "bonds_of_the_added_Nb": "O at 2.10, O at 2.11, O at 2.15, O at 2.19, O at 2.20, O at 2.24, O at 2.38 Å", "atoms_with_most_spin": [{"atom": "Nb108", "spin": 1.43}], "other_minima": [{"uncorrected_energy_over_this_in_hse06_ev": 0.16, "unpaired_electrons": 2}, {"uncorrected_energy_over_this_in_hse06_ev": 0.53, "unpaired_electrons": 0}], "unpaired_electrons_tried_in_either_method": [0, 2], "starts": {"HSE06": 3, "r²SCAN": 10}, "largest_force_ev_per_angstrom": 0.037}]}